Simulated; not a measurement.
{"formula": "Ti4GeAsN2", "space_group": "P-6m2", "property": "orbital make-up of the electronic states", "method": {"name": "r²SCAN, with Löwdin's projections of the states", "program": "our DFT code", "known_error": "In our tests on 61 crystals, our DFT code and VASP agreed within 0.05 eV on a centre and 1 point on a share nine times in ten, but another choice of orbitals often changes a share by 10 to 60% of itself, and typically moves a centre by 0.1 eV, or by 0.3 for an early metal's d and 0.7 for a metal's p."}, "notes": ["Our DFT code projects the states on free atoms' orbitals, made orthogonal by Löwdin's method, and our own script averages over energy, so counts and shares are approximate.", "A shell's centre is the mean energy of the middle 80% of its filled states, over all its element's atoms, and its marks are the means around their 10% and 90% points. Its count includes its share of the bonds, so a formally empty shell has one too.", "What a shell has below the lowest energy that is counted, as in the 2s bands of N, O and F, is left out, so its count can be short.", "Energies are from the Fermi level, and states are counted down to −12 eV, or −17 for Ge 4s and As 4s. A shell may have gaps between its marks, so its centre is a mean and needn't be a level. Weight in a distant band can pull a mark far out, and the centre too.", "Densities of states are of both spins, and are converged to about 5%, except beside narrow peaks and in dips. Those at the Fermi level are averaged over about 0.1 eV, so beside a steep edge they take in its tail.", "The rest of the states lies in shells that aren't named, such as most elements' outer s, or in no orbital, as between the atoms. Most metals' empty p shells aren't projected on, so their neighbours' counts and shares take in part of that weight."], "values": {"filled_shells": {"Ti 3d": {"electrons_per_atom": 2.8, "centre_eV": -2.84, "lower_mark_eV": -6.3, "upper_mark_eV": -0.4}, "Ge 4s": {"electrons_per_atom": 1.5, "centre_eV": -8.96, "lower_mark_eV": -11.2, "upper_mark_eV": -5.2}, "Ge 4p": {"electrons_per_atom": 2.9, "centre_eV": -3.35, "lower_mark_eV": -7.3, "upper_mark_eV": -1.4}, "As 4s": {"electrons_per_atom": 1.6, "centre_eV": -11.78, "lower_mark_eV": -13.4, "upper_mark_eV": -8.4}, "As 4p": {"electrons_per_atom": 3.6, "centre_eV": -3.82, "lower_mark_eV": -6.3, "upper_mark_eV": -1.1}, "N 2p": {"electrons_per_atom": 4.1, "centre_eV": -5.6, "lower_mark_eV": -6.7, "upper_mark_eV": -4.5}}, "states_at_the_fermi_level_per_eV_per_atom": 0.44, "mean_states_per_eV_per_atom_in_ranges_from_the_fermi_level": {"−1.5 to 0 eV": 0.42, "−0.3 to 0 eV": 0.47, "0 to 0.3 eV": 0.47, "0 to 1.5 eV": 0.62}, "shares_at_the_fermi_level_percent": {"Ti 3d": 84, "Ge 4p": 7, "N 2p": 3, "As 4p": 2, "Ge 4s": 1, "the rest": 3}, "states_at_the_fermi_level_per_eV_per_atom_of_its_element": {"Ti 3d": 0.74, "Ge 4s": 0.022, "Ge 4p": 0.25, "As 4s": 0.012, "As 4p": 0.073, "N 2p": 0.048}}, "structure": {"cell": {"a": 3.12, "c": 12.174}, "sites": [["Ti", "2g", 0, 0, 0.3478], ["Ti", "2h", "1/3", "2/3", 0.1667], ["Ge", "1a", 0, 0, 0], ["As", "1d", "1/3", "2/3", 0.5], ["N", "2i", "2/3", "1/3", 0.2565]], "relaxed_in": "r²SCAN", "starting_structure": "a calculated one from the Open Quantum Materials Database"}, "ground_state": {"method": "r²SCAN", "program": "our DFT code", "energy_above_hull_meV_per_atom": 61, "magnetic_order": "none"}, "notes_on_the_results": {"notes": ["Within 1.5 eV of the Fermi level the density of states, per eV and atom and averaged over about 0.1 eV, is highest (0.96) at the upper end of that range. Within 1.5 eV of the Fermi level it is lowest (0.26) at −1.40 eV."]}, "run_times": {"this_property": ["Our DFT code, r²SCAN single point with density of states (8 atoms, 507 k-points, 3,456-point k-mesh for the density of states): 51 s on 4 vCPUs (AMD EPYC)."]}}